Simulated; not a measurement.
{"formula": "LiBePO4", "space_group": "R3", "property": "refractive index and optical absorption", "method": {"name": "r²SCAN by independent particles, moved to HSE06's gap, without excitons, local fields, phonons or spin–orbit coupling", "program": "dft", "known_error": "In our tests on 54 crystals with direct gaps over 1.2 eV, it missed the refractive index measured below the gap by 3% on average, while Abbe numbers were about a quarter too high, and absorption near the edge was often only half the measured."}, "notes": ["The onsets share the error of HSE06's gap. In our tests on 19 crystals other than halides to which it gave over 6 eV, HSE06 missed the measured gap, mostly an edge of absorption, by 0.65 eV on average, and was usually too narrow.", "The remaining notes are on the crystal's structure and ground state.", "The gap in r²SCAN is typically 20 to 30% too narrow, by our tests."], "structure": {"cell": {"a": 12.862, "c": 8.535}, "sites": [["Li", "9b", 0.0147, 0.207, 0], ["Li", "9b", 0.1421, 0.6856, 0.1576], ["Be", "9b", 0.0048, 0.203, 0.6648], ["Be", "9b", 0.1389, 0.6863, 0.83], ["P", "9b", 0.019, 0.2148, 0.3313], ["P", "9b", 0.1337, 0.67, 0.4961], ["O", "9b", 0.001, 0.3495, 0.9975], ["O", "9b", 0.0075, 0.6554, 0.4978], ["O", "9b", 0.0605, 0.1956, 0.4931], ["O", "9b", 0.0915, 0.2123, 0.8069], ["O", "9b", 0.1027, 0.2184, 0.2], ["O", "9b", 0.1934, 0.1364, 0.987], ["O", "9b", 0.2072, 0.7513, 0.3603], ["O", "9b", 0.218, 0.1085, 0.3012]], "relaxed_in": "r²SCAN", "starting_structure": "a guess, made by putting other elements into another crystal's structure, and relaxing or resizing it with learned potentials"}, "values": {"refractive_index_at_long_wavelengths": 1.57, "electronic_permittivity": 2.48, "refractive_index_at_589_nm": 1.58, "refractive_index_at_589_nm_by_polarisation": {"across c": 1.58, "along c": 1.59}, "birefringence_at_long_wavelengths": 0.006, "birefringence_at_589_nm": 0.006, "abbe_number": 97, "onset_of_direct_absorption_at_1_per_μm_eV": 9.0, "onset_above_band_gap_eV": 0.71, "onset_of_direct_absorption_at_10_per_μm_eV": 9.87, "direct_absorption_at_589_nm_per_μm": 0, "efficiency_of_an_ideal_solar_cell_0.5_μm_thick_by_direct_absorption_percent": 0.0}, "ground_state": {"method": "r²SCAN", "program": "dft", "energy_above_hull_meV_per_atom": 0, "magnetic_order": "none"}, "notes_on_the_results": {"notes": ["Every transition is moved up by 1.23 eV, which makes the least direct gap 8.40 eV, as in HSE06. The band gap in HSE06 is 8.30 eV, and without phonons nothing is absorbed between the two.", "The transition across r²SCAN's least direct gap, at Γ, is weak: its Kane energy 2|p|²/m is 0.09 eV, as a mean over polarisations (0.00 across c and 0.28 along c). The first transition at that point whose mean Kane energy is 1 eV or more lies 1.21 eV higher.", "Direct absorption that is under 1 per μm, but can still matter in a thick piece, begins at the least direct gap of 8.40 eV.", "Some polarisation reaches 1 per μm at 8.58 eV, and at 9.21 eV all of them do, a spread of 0.63 eV. By axis, it is first reached at 9.21 eV across c and 8.58 eV along c.", "Up to 15 eV, the mean ε₂, smoothed by 0.1 eV, has a peak of 3.4 at 12.1 eV."]}, "run_times": {"this_property": ["HSE06 single point with band energies (42 atoms, 3×3×3 k-mesh, bands at 4 k-points): 75 s on 16 vCPUs (Intel Xeon).", "r²SCAN single point with independent-particle optics (42 atoms, 54 k-points, 215 bands, k·p interpolation between the k-points): 76 s on 16 vCPUs (Intel Xeon).", "r²SCAN single point with independent-particle optics (42 atoms, 54 k-points, 1 k-point for the optics, 78 empty bands): 10 s on 16 vCPUs (AMD EPYC).", "Together these used 43 vCPU-minutes."]}}